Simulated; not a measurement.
{"formula": "RuP3O9", "space_group": "P-1", "property": "effective masses", "method": {"name": "r²SCAN without spin–orbit coupling or phonons, as the bare bands' conductivity masses, averaged over each edge's carriers at 300 K", "program": "The DFT code and BoltzTraP2 26.3.1"}, "notes": ["A carrier's mass is the harmonic mean over directions.", "The distance to the next band is the least at one k-point, among the states within 0.1 eV of the edge.", "A density-of-states mass is that of one band with both spins which would hold as many carriers.", "The moments are held in their order, which a real crystal may have lost at 300 K. Another order, even of nearly the same energy, can halve or double a heavy mass.", "Values are capped at 50 mₑ. A heavier mass is only rough, and the interpolation's noise can make it far too light.", "Coordinates of k are in the reciprocal axes of the conventional cell.", "The remaining notes are on the crystal's structure and ground state.", "r²SCAN can choose the wrong magnetic order, or give one to a crystal that really has none."], "caution": "Some of these results are doubtful; see the notes after them.", "values": {"electron_mass_mₑ": "over 50", "electron_masses_by_direction_mₑ": {"normal to the bc plane": 25, "at 29° from the normal to the ab plane": "over 50", "at 29° from b": "over 50"}, "electron_density_of_states_mass_mₑ": 14, "effective_density_of_conduction_states_at_300_K_per_cm3": 1.3e+21, "conduction_bottom_at": "Γ", "distance_to_the_next_conduction_band_of_its_spin_eV": 1.48, "distance_to_the_conduction_bottom_of_the_other_spin_eV": 0.03, "hole_mass_mₑ": 14, "hole_masses_by_direction_mₑ": {"along a": 4.8, "at 33° from c": "over 50", "at 33° from the normal to the ac plane": "over 50"}, "hole_density_of_states_mass_mₑ": 8.7, "effective_density_of_valence_states_at_300_K_per_cm3": 6.4e+20, "valence_top_at": "zone-boundary point k = (0.5, −0.5, 0.5)", "distance_to_the_next_valence_band_of_its_spin_eV": 0.11, "distance_to_the_valence_top_of_the_other_spin_eV": 0.05}, "structure": {"cell": {"a": 5.05, "b": 7.043, "c": 10.4, "alpha": 98.76, "beta": 92.14, "gamma": 91.88}, "sites": [["Ru", "1a", 0, 0, 0], ["Ru", "1g", 0, 0.5, 0.5], ["P", "2i", 0.2417, 0.3066, 0.2314], ["P", "2i", 0.473, 0.049, 0.8211], ["P", "2i", 0.4978, 0.3366, 0.6417], ["O", "2i", 0.0904, 0.2949, 0.3513], ["O", "2i", 0.0898, 0.2639, 0.1032], ["O", "2i", 0.1838, 0.0759, 0.8443], ["O", "2i", 0.2044, 0.362, 0.627], ["O", "2i", 0.3341, 0.877, 0.0696], ["O", "2i", 0.3393, 0.6625, 0.4746], ["O", "2i", 0.3833, 0.512, 0.2371], ["O", "2i", 0.4613, 0.86, 0.3057], ["O", "2i", 0.4887, 0.1717, 0.2321]], "relaxed_in": "r²SCAN", "starting_structure": "a calculated one from the Materials Project"}, "ground_state": {"method": "r²SCAN", "program": "dft", "energy_above_hull_meV_per_atom": 0, "magnetic_order": "ferrimagnetic"}, "notes_on_the_results": {"notes": ["Electrons, whose edge lies at Γ: 24.9 mₑ normal to the bc plane, 120 at 29° from the normal to the ab plane and 780 at 29° from b, with a harmonic mean of 61. Their density-of-states mass, that of one band with both spins which would hold as many carriers as all their valleys do, is 13.7 mₑ. At the edge's own wavevector, the next band of its spin lies 1.58 eV higher. Among the states within 0.1 eV of the edge, that vertical distance falls to about 1.48 eV. The other spin's edge lies about 0.03 eV higher.", "Holes, whose edge lies at the zone-boundary point k = (0.5, −0.5, 0.5): 4.83 mₑ along a, 230 at 33° from c and 1300 at 33° from the normal to the ac plane, with a harmonic mean of 14.1. Their density-of-states mass, that of one band with both spins which would hold as many carriers as all their valleys do, is 8.70 mₑ. At the edge's own wavevector, the next band of its spin lies 0.29 eV lower. Among the states within 0.1 eV of the edge, that vertical distance falls to about 0.11 eV. The other spin's edge lies about 0.05 eV lower.", "The gap of these bands, 0.85 eV, is well under HSE06's, 2.57, so their edges may be other states than the real ones, or have other shapes.", "The remaining notes are on the crystal's structure and ground state.", "Its opposed Ru moments are equal, as in an antiferromagnet, and it counts as ferrimagnetic only because no symmetry relates their sites.", "Without a U, the gap in r²SCAN of a compound with moments on an open d shell can be several times too narrow.", "The ground state leaves out spin–orbit coupling, which is strong on Ru, and can change or remove the moments, and with them the order and any gap."], "on_the_method": {"known_error": "We have no test on magnets or on bands as narrow as its electrons' and holes', whose masses depend strongly on the functional, and whose real carriers often hop as small polarons."}}, "run_times": {"this_property": ["r²SCAN single point with band energies, 4 runs (26 atoms, 128 k-points, spin-polarised): from 74 s (bands at 78 k-points) to 2.1 min (bands at 320 k-points) on 16 vCPUs (AMD EPYC), summing to 6.6 min.", "BoltzTraP2, band interpolation and Boltzmann transport (26 atoms, 8 bands, 120 irreducible k-points): 4 s on 4 vCPUs (AMD EPYC).", "Together these used 1.8 vCPU-hours."]}}